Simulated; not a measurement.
{"formula": "Na2Cd3Si3O10", "space_group": "C2/c", "property": "orbital make-up of the electronic states", "method": {"name": "r²SCAN, with Löwdin's projections of the states", "program": "our DFT code", "known_error": "In our tests on 61 crystals, our DFT code and VASP agreed within 0.05 eV on a centre and 1 point on a share nine times in ten, but another choice of orbitals often changes a share by 10 to 60% of itself, and typically moves a centre by 0.1 eV, or by 0.3 for an early metal's d and 0.7 for a metal's p."}, "notes": ["Our DFT code projects the states on free atoms' orbitals, made orthogonal by Löwdin's method, and our own script averages over energy, so counts and shares are approximate.", "A shell's centre is the mean energy of the middle 80% of its filled states, over all its element's atoms, and its marks are the means around their 10% and 90% points. Its count includes its share of the bonds, so a formally empty shell has one too.", "What a shell has below the lowest energy that is counted, as in the 2s bands of N, O and F, is left out, so its count can be short.", "In our tests against measurement (in arXiv:1505.05245 and arXiv:2007.11150), r²SCAN put the d states of Zn and Cd 1.6 to 3.2 eV too high.", "Energies are from the valence-band top, and states are counted down to −12 eV, or −17 for Cd 4d. A shell may have gaps between its marks, so its centre is a mean and needn't be a level. Weight in a distant band can pull a mark far out, and the centre too.", "The shares of the highest filled and the lowest empty state are means over any states that are degenerate with them. Those within 0.3 eV can differ, since a flatter band nearby can outweigh that state.", "The remaining notes are on the crystal's structure and ground state.", "The gap in r²SCAN is typically 20 to 30% too narrow, by our tests."], "caution": "Some of these results are doubtful; see the notes after them.", "structure": {"cell": {"a": 16.522, "b": 5.11, "c": 10.98, "beta": 93.81}, "sites": [["Na", "8f", 0.0465, 0.2385, 0.9676], ["Cd", "4c", 0.25, 0.25, 0], ["Cd", "8f", 0.1577, 0.2148, 0.7063], ["Si", "4e", 0, 0.185, 0.25], ["Si", "8f", 0.1506, 0.3091, 0.3991], ["O", "8f", 0.0461, 0.0165, 0.1518], ["O", "8f", 0.0625, 0.3923, 0.3263], ["O", "8f", 0.1475, 0.4415, 0.5332], ["O", "8f", 0.1569, 0.0061, 0.8966], ["O", "8f", 0.2206, 0.4656, 0.3293]], "relaxed_in": "r²SCAN", "starting_structure": "a measured one from the Crystallography Open Database"}, "values": {"filled_shells": {"Cd 4d": {"electrons_per_atom": 9.9, "centre_eV": -6.11, "lower_mark_eV": -6.7, "upper_mark_eV": -4.2}, "Si 3p": {"electrons_per_atom": 0.9, "centre_eV": -4.14, "lower_mark_eV": -6.8, "upper_mark_eV": -1.8}, "O 2p": {"electrons_per_atom": 5.2, "centre_eV": -2.51, "lower_mark_eV": -5.8, "upper_mark_eV": -0.5}}, "shares_within_0.3_eV_of_the_valence_band_top_percent": {"O 2p": 90, "Cd 4d": 8, "Si 3p": 1, "the rest": 2}, "shares_within_0.3_eV_of_the_conduction_band_bottom_percent": {"O 2p": 7, "the rest": 92}, "shares_of_the_highest_filled_state_percent": {"O 2p": 90, "Cd 4d": 9, "the rest": 1}, "shares_of_the_lowest_empty_state_percent": {"O 2p": 5, "the rest": 95}}, "ground_state": {"method": "r²SCAN", "program": "our DFT code", "energy_above_hull_meV_per_atom": 0, "magnetic_order": "none"}, "notes_on_the_results": {"notes": ["The rest of the states lies in shells that aren't named, such as most elements' outer s, or in no orbital, as between the atoms. At the conduction-band bottom it is so large that the named shells are a poor description. Most metals' empty p shells aren't projected on, so their neighbours' counts and shares take in part of that weight."]}, "run_times": {"this_property": ["Our DFT code, r²SCAN single point with density of states (36 atoms, 75 k-points, 720-point k-mesh for the density of states): 95 s on 16 vCPUs (AMD EPYC)."]}}